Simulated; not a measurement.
{"subject": "Diffusion of Ta in place of Si, with one Si vacancy, along the (211) twin boundary of WSi2 (C11b)", "series": ["Vacancies, alone or with a guest, diffusing along the (211) twin boundary of WSi2 (C11b), in which the moving element changes", "Diffusion of Ta in place of Si, with one Si vacancy, along grain boundaries of WSi2 (C11b), in which the boundary changes"], "method": "Plane-wave PAW r²SCAN, at a cutoff of 330 eV, with no spin–orbit coupling, zero-point energy, tunnelling or entropy. The periodic cell has 162 sites and one defect, 8.4 Å from its images. Its size is fixed, as are the atoms at its second boundary, 12.9 Å away. The perfect crystal's cell has 81 sites, and meshes that are about as dense. The perfect crystal's lowest form was also relaxed in r²SCAN in a cell of 432 sites. That changes its lowest energy by -0.37 eV in r²SCAN, -0.31 eV in PBEsol and -0.31 eV in RPBE, and the segregation energies count from there. The perfect crystal's barriers are still the smaller cell's. A learned potential proposed the defect's forms and the hops between them, some of several atoms at once, within about 4.5 Å of the boundary. An optimiser of ours then relaxed on r²SCAN's forces the forms that might be lowest, and the forms and saddles of the lowest routes, aiming at 0.03 eV/Å, on 4 k-points and with a Gaussian smearing of 0.25 eV. Those runs had no spin. It passed by those of the host's hops that the potential, corrected by the case's DFT results, put about 0.3 eV or more under their route's top. Hops in which atoms pass from site to site in a ring round the cell, or that take an antisite about half its width from the rest of the defect, were left out. Each relaxed hop was traced from end to end, in steps that move no atom by more than about 1 Å, so a short one may have no points but its ends and its top. No frequencies were calculated. Each energy is a single point on 27 k-points, with a search for lower electronic states, extrapolated from a smearing of 0.15 eV. There the program solves a few k-points and interpolates to the rest, and the search's trials take a coarser mesh. The other methods are such single points on r²SCAN's deciding structures, on 27 k-points, scaled to their own volume of WSi2: PBEsol (330 eV, lengths × 0.9988) and RPBE (330 eV, lengths × 1.011). Lengths, charges and moments are r²SCAN's. A route is a chain of hops that carries Ta on without end, at least partly along the named direction, and its migration barrier is its highest point over that defect's lowest form. A guest and its vacancy or extra atom travel together, within about half the cell's width, so routes on which they part are left out. Of the host's atoms only Si was sent from site to site, so forms and routes with antisites weren't sought, though any that turned up count. They could raise or lower the barrier. Each migration barrier counts from the lowest state in its own cell, so where the boundary binds the mover it can have a higher one than the crystal and still carry more.", "known_errors": "In random cases without a gap, a second search, twice as hard and on another potential, changed the easiest direction's value by 0.03 eV on average (2% of the mean value), and by over 0.1 eV in 4 of 32, and the other direction's by 0.02 eV on average (1% of the mean value), and by over 0.1 eV in 3 of 32. In tests, mostly of metals' grain boundaries, a new search in a cell of about twice the area changed the easiest direction's value by 0.15 eV on average (8% of the mean value), and by over 0.1 eV in 7 of 12, and the other direction's by 0.13 eV on average (6% of the mean value), and by over 0.1 eV in 3 of 11. One ordered boundary or interface at 0 K isn't a real one, which is more disordered and has many routes. In MoSi2 and WSi2 a defect's energy can converge slowly with the cell's size. So a weak binding's sign may differ at a lower coverage. ", "lab_check": "Too few measurements could be compared to pass or fail our migration barriers in conducting compounds. The mean error of r²SCAN was 1.56 eV for 3 loosely measured activation energies of guests in films of TiN (205% of their size, with all of ours too high). Such measurements disagree widely, and a film may have open gaps between its grains.", "clean_boundary": {"method": "r²SCAN", "crystal": "C11b", "disorientation_deg": 42.16, "energy_J_m2": 1.596, "excess_volume_A": 0.22, "work_of_separation_J_m2": 3.33, "roomiest_hole_radius_A": 2.23, "roomiest_hole_radius_in_the_bulk_A": 1.74, "repeat_in_coincidence_cells": 1, "found_by": "A search of 1,173 trials on interatomic potentials, ranked by the learned PET-MAD, varied the grains' slide, the boundary's number of atoms and its repeat, at the crystal's composition. r²SCAN relaxed the lowest candidates, and this is the lowest of those that ended soundly, or the simplest that ties with it."}, "in_the_perfect_crystal": [{"defect": "Ta in place of Si, with one Si vacancy", "searched": {"PET-MAD": {"starts": 42, "forms": 11, "paths": 20}, "r²SCAN": {"forms": 2, "paths": 2}}, "forms": [{"form": "A", "Ta": {"neighbours_A": {"W": [2.52, 2.58, 2.84, 2.84, 3.29], "Si": [2.62, 2.62, 2.73, 2.74, 2.87, 3.03]}, "next_atom_beyond_those_A": 3.64, "Voronoi_volume_A3": 16.5, "from_the_nearest_Si_site_A": 0.7, "Bader_charge_e": 1.08}, "emptiest_Si_site_before_it_was_emptied": {"neighbours_A": {"Si": [2.58, 2.63, 2.63, 2.63, 2.63, 3.21, 3.21, 3.21, 3.21], "W": [2.61, 2.61, 2.61, 2.61, 2.61]}, "next_atom_beyond_those_A": 4.12, "Voronoi_volume_A3": 13.4}, "nearest_atom_to_that_site_now_A": 1.94, "Ta_to_that_A": 1.94, "over_the_lowest_form_eV": {"r²SCAN": 0.0}}, {"form": "B", "Ta": {"neighbours_A": {"Si": [2.64, 2.64, 2.64, 2.7, 2.7, 3.19, 3.19, 3.31], "W": [2.64, 2.66, 2.66, 2.7, 2.7]}, "next_atom_beyond_those_A": 4.04, "Voronoi_volume_A3": 14.3, "from_the_nearest_Si_site_A": 0.06, "Bader_charge_e": 0.99}, "emptiest_Si_site_before_it_was_emptied": {"neighbours_A": {"Si": [2.58, 2.63, 2.63, 2.63, 2.63, 3.21, 3.21, 3.21, 3.21], "W": [2.61, 2.61, 2.61, 2.61, 2.61]}, "next_atom_beyond_those_A": 4.12, "Voronoi_volume_A3": 13.4}, "nearest_atom_to_that_site_now_A": 2.47, "Ta_to_that_A": 3.16, "over_the_lowest_form_eV": {"r²SCAN": 1.11}}], "main_hops": [{"hop": 1, "between_forms": ["A", "A"], "atoms_that_move_A": [["Ta", 1.25]], "Ta_at_the_top": {"neighbours_A": {"W": [2.5, 2.5], "Si": [2.63, 2.63, 2.63, 2.63]}, "next_atom_beyond_those_A": 3.18, "Voronoi_volume_A3": 17.0, "Bader_charge_e": 1.08}, "top_over_its_two_ends_eV": {"r²SCAN": [0.36, 0.36]}, "top_over_the_lowest_form_eV": {"r²SCAN": 0.36}}, {"hop": 2, "between_forms": ["A", "B"], "atoms_that_move_A": [["Si", 2.39]], "Si_at_the_top": {"neighbours_A": {"W": [2.38, 2.48, 2.7], "Si": [2.39, 2.49, 2.95], "Ta": [2.69]}, "next_atom_beyond_those_A": 3.06, "Voronoi_volume_A3": 16.2, "Bader_charge_e": -0.04}, "top_over_its_two_ends_eV": {"r²SCAN": [1.42, 0.3]}, "top_over_the_lowest_form_eV": {"r²SCAN": 1.42}}], "lowest_route_in_any_direction": {"hops_in_a_repeat": 10, "repeat_A": 4.54, "highest_hop": 2, "migration_barrier_eV": {"r²SCAN": 1.42, "PBEsol": 1.4, "RPBE": 1.32}}}], "at_the_boundary": [{"defect": "Ta in place of Si, with one Si vacancy", "searched": {"PET-MAD": {"starts": 169, "forms": 148, "paths": 206}, "r²SCAN": {"forms": 25, "paths": 9, "further_tops_looked_at": 3}}, "forms": [{"form": "A", "Ta": {"height_A": 0.0, "neighbours_A": {"Si": [2.6, 2.62, 2.78, 2.78, 2.81], "W": [2.85, 2.86, 2.88, 2.93, 2.93]}, "next_atom_beyond_those_A": 3.51, "Voronoi_volume_A3": 17.7, "from_the_nearest_Si_site_A": 1.3, "Bader_charge_e": 1.11}, "emptiest_Si_site_before_it_was_emptied": {"height_A": 1.21, "neighbours_A": {"Si": [2.43, 2.51, 2.62, 2.67, 2.73], "W": [2.48, 2.6, 2.61, 2.67]}, "next_atom_beyond_those_A": 3.06, "Voronoi_volume_A3": 13.9}, "nearest_atom_to_that_site_now_A": 1.3, "Ta_to_that_A": 1.3, "over_the_lowest_form_eV": {"r²SCAN": 0.0}}, {"form": "B", "Ta": {"height_A": 0.1, "neighbours_A": {"Si": [2.62, 2.63, 2.73, 2.75, 3.06, 3.22], "W": [2.68, 2.7, 2.73, 2.81, 3.07, 3.27]}, "next_atom_beyond_those_A": 3.59, "Voronoi_volume_A3": 16.4, "from_the_nearest_Si_site_A": 0.12, "Bader_charge_e": 1.02}, "emptiest_Si_site_before_it_was_emptied": {"height_A": 1.21, "neighbours_A": {"Si": [2.43, 2.51, 2.62, 2.67, 2.73], "W": [2.48, 2.6, 2.61, 2.67]}, "next_atom_beyond_those_A": 3.06, "Voronoi_volume_A3": 13.9}, "nearest_atom_to_that_site_now_A": 2.26, "Ta_to_that_A": 2.63, "over_the_lowest_form_eV": {"r²SCAN": 0.55}}, {"form": "C", "Ta": {"height_A": 0.99, "neighbours_A": {"Si": [2.41, 2.68, 2.72, 2.74], "W": [2.66, 2.66, 2.73, 2.75]}, "next_atom_beyond_those_A": 3.18, "Voronoi_volume_A3": 16.8, "from_the_nearest_Si_site_A": 0.25, "Bader_charge_e": 0.9}, "emptiest_Si_site_before_it_was_emptied": {"height_A": 0.0, "neighbours_A": {"Si": [2.57, 2.67, 2.67, 2.73, 2.73], "W": [2.63, 2.63, 2.7, 2.75]}, "next_atom_beyond_those_A": 3.18, "Voronoi_volume_A3": 15.3}, "nearest_atom_to_that_site_now_A": 2.36, "Ta_to_that_A": 2.59, "over_the_lowest_form_eV": {"r²SCAN": 2.37}}, {"form": "D", "Ta": {"height_A": 2.29, "neighbours_A": {"Si": [2.59, 2.71, 2.72, 2.77, 3.03, 3.05, 3.16], "W": [2.6, 2.67, 2.79, 2.82, 2.87]}, "next_atom_beyond_those_A": 3.45, "Voronoi_volume_A3": 16.0, "from_the_nearest_Si_site_A": 0.31, "Bader_charge_e": 1.05}, "emptiest_Si_site_before_it_was_emptied": {"height_A": 1.99, "neighbours_A": {"Si": [2.4, 2.58, 2.62, 2.63, 2.64], "W": [2.58, 2.6, 2.61, 2.63, 2.65]}, "next_atom_beyond_those_A": 3.23, "Voronoi_volume_A3": 13.4}, "nearest_atom_to_that_site_now_A": 2.06, "Ta_to_that_A": 2.36, "over_the_lowest_form_eV": {"r²SCAN": 2.5}}, {"form": "E", "Ta": {"height_A": 2.22, "neighbours_A": {"Si": [2.5, 2.55, 2.71, 2.77, 2.82], "W": [2.58, 2.64, 2.66, 2.87, 2.9]}, "next_atom_beyond_those_A": 3.35, "Voronoi_volume_A3": 15.9, "from_the_nearest_Si_site_A": 0.34, "Bader_charge_e": 0.94}, "emptiest_Si_site_before_it_was_emptied": {"height_A": 2.45, "neighbours_A": {"Si": [2.58, 2.59, 2.64, 2.66, 2.78, 3.09, 3.18, 3.2, 3.24], "W": [2.58, 2.61, 2.62, 2.63, 2.74]}, "next_atom_beyond_those_A": 4.09, "Voronoi_volume_A3": 13.9}, "nearest_atom_to_that_site_now_A": 2.36, "Ta_to_that_A": 2.36, "over_the_lowest_form_eV": {"r²SCAN": 2.87}}], "main_hops": [{"hop": 1, "between_forms": ["E", "D"], "atoms_that_move_A": [["Ta", 2.09]], "Ta_at_the_top": {"height_A": 2.35, "neighbours_A": {"Si": [2.46, 2.55, 2.59], "W": [2.49, 2.56]}, "next_atom_beyond_those_A": 3.05, "Voronoi_volume_A3": 17.5, "Bader_charge_e": 0.98}, "top_over_its_two_ends_eV": {"r²SCAN": [0.75, 1.13]}, "top_over_the_lowest_form_eV": {"r²SCAN": 3.63}}, {"hop": 2, "between_forms": ["B", "C"], "atoms_that_move_A": [["Ta", 2.49]], "Ta_at_the_top": {"height_A": 0.74, "neighbours_A": {"Si": [2.43], "W": [2.54, 2.55, 2.57]}, "next_atom_beyond_those_A": 3.12, "Voronoi_volume_A3": 18.9, "Bader_charge_e": 0.8}, "top_over_its_two_ends_eV": {"r²SCAN": [3.42, 1.6]}, "top_over_the_lowest_form_eV": {"r²SCAN": 3.98}}], "lowest_route_along_[1-20]": {"hops_in_a_repeat": 18, "repeat_A": {"[1-20]": 7.18, "[21-5]": 0.0}, "highest_hop": 1, "migration_barrier_eV": {"r²SCAN": 3.63, "PBEsol": 3.46, "RPBE": 3.22}}, "lowest_route_along_[21-5]": {"hops_in_a_repeat": 11, "repeat_A": {"[1-20]": 2.15, "[21-5]": 3.97}, "highest_hop": 2, "migration_barrier_eV": {"r²SCAN": 3.98, "PBEsol": 3.82, "RPBE": 3.61}}}], "result": {"in the perfect crystal": {"migration_barrier_eV": {"r²SCAN": 1.42, "PBEsol": 1.4, "RPBE": 1.32}}, "along [1-20]": {"migration_barrier_eV": {"r²SCAN": 3.63, "PBEsol": 3.46, "RPBE": 3.22}}, "along [21-5]": {"migration_barrier_eV": {"r²SCAN": 3.98, "PBEsol": 3.82, "RPBE": 3.61}}, "segregation_energy_eV_negative_if_bound": {"r²SCAN": -2.45, "PBEsol": -2.39, "RPBE": -2.13}, "easiest_direction_less_the_perfect_crystal_eV": {"r²SCAN": 2.21, "PBEsol": 2.05, "RPBE": 1.9}, "agreement": "The methods agree on the sign. In r²SCAN, PBEsol and RPBE the migration barrier is higher along the boundary. They span 0.31 eV, or 14% of the largest.", "log10_rates": {"about": "The common logarithm of (kT/h) exp(−E/kT), per second, with that migration barrier as E. The prefactor is assumed, and entropies and correlation are left out, so it may be off by a few powers of ten. It's for a defect that is already there.", "at_100_C": {"easiest direction": {"r²SCAN": -36.1, "PBEsol": -33.8, "RPBE": -30.6, "spread": 5.5}, "perfect crystal": {"r²SCAN": -6.3, "PBEsol": -6.0, "RPBE": -4.9, "spread": 1.4}}, "at_400_C": {"easiest direction": {"r²SCAN": -14.0, "PBEsol": -12.8, "RPBE": -11.0, "spread": 3.0}, "perfect crystal": {"r²SCAN": 2.5, "PBEsol": 2.7, "RPBE": 3.3, "spread": 0.8}}}}, "structures": {"of": "Ta in place of Si, with one Si vacancy, at the boundary, relaxed in r²SCAN", "cell_A": [[9.3358, 3.9674, 0.0], [-2.8725, 7.9348, 0.0], [0.0, 0.0, 25.8618]], "boundary_at_z_A": 12.93, "symbols": "W W W W W W W W W Si Si Si Si Si Si Si Si Si Si Si Si Si Si Si Si Si Si W W W W W W W W W W W W W W W W W W W W W W W W W W W W W W W W W W W W W W W W W W W W W Si Si Si Si Si Si Si Si Si Si Si Si Si Si Si Si Si Si Si Si Si Si Si Si Si Si Si Si Si Si Si Si Si Si Si Si Si Si Si Si Si Si Si Si Si Si Si Si Si Si Si Si Si Si Si Si Si Si Si Si Si Si Si Si Si Si Si Si Si Si Si Si Si Si Si Si Si Si Si Si Si Si Si Si Si Si Si Si Ta", "lowest_form_A": [[5.83, -1.08, 0.0], [2.89, -0.89, 1.57], [2.89, -0.89, 24.29], [7.98, 2.88, 0.0], [5.04, 3.08, 1.57], [5.04, 3.08, 24.29], [10.14, 6.85, 0.0], [7.2, 7.05, 1.57], [7.2, 7.05, 24.29], [1.05, 0.14, 0.0], [3.85, -2.56, 0.0], [2.86, 1.69, 1.21], [5.04, 0.48, 1.99], [5.04, 0.48, 23.87], [2.86, 1.69, 24.65], [3.21, 4.11, 0.0], [6.0, 1.41, 0.0], [5.01, 5.66, 1.21], [7.2, 4.45, 1.99], [7.2, 4.45, 23.87], [5.01, 5.66, 24.65], [5.36, 8.08, 0.0], [8.16, 5.38, 0.0], [7.16, 9.62, 1.21], [9.35, 8.41, 1.99], [9.35, 8.41, 23.87], [7.16, 9.62, 24.65], [2.14, 3.31, 2.96], [4.31, -0.4, 4.35], [1.44, -0.13, 5.77], [5.74, 0.12, 7.18], [2.88, 0.4, 8.59], [5.04, -3.33, 9.98], [4.3, 0.93, 11.38], [1.37, 1.1, 12.93], [4.3, 0.92, 14.48], [5.04, -3.33, 15.88], [2.88, 0.4, 17.27], [5.75, 0.12, 18.68], [1.44, -0.13, 20.09], [4.31, -0.4, 21.51], [2.15, 3.31, 22.9], [4.3, 7.28, 2.96], [6.46, 3.57, 4.35], [3.6, 3.84, 5.78], [7.9, 4.09, 7.17], [5.04, 4.36, 8.6], [7.2, 0.65, 9.99], [6.48, 4.85, 11.36], [3.58, 5.06, 12.93], [6.48, 4.85, 14.5], [7.2, 0.65, 15.88], [5.04, 4.36, 17.26], [7.9, 4.09, 18.7], [3.6, 3.84, 20.08], [6.47, 3.57, 21.52], [4.3, 7.28, 22.9], [6.45, 11.25, 2.96], [8.62, 7.54, 4.34], [5.75, 7.8, 5.77], [10.05, 8.06, 7.17], [7.18, 8.32, 8.59], [9.37, 4.6, 9.98], [8.56, 8.79, 11.38], [5.65, 9.01, 12.93], [8.56, 8.79, 14.48], [9.37, 4.6, 15.88], [7.19, 8.32, 17.28], [10.05, 8.06, 18.69], [5.75, 7.8, 20.09], [8.62, 7.54, 21.52], [6.45, 11.25, 22.9], [5.06, -2.06, 2.46], [2.13, 0.74, 3.43], [4.32, 2.17, 3.87], [4.3, -2.95, 4.86], [1.45, 2.44, 5.28], [3.59, 1.27, 6.25], [3.6, -1.27, 6.73], [5.74, -2.44, 7.7], [2.87, 2.97, 8.14], [2.89, -2.19, 9.12], [5.01, -0.78, 9.65], [2.13, 2.07, 10.49], [2.24, -0.53, 10.93], [6.21, -0.17, 12.9], [3.35, 2.6, 12.93], [7.1, -1.9, 15.31], [2.24, -0.53, 14.93], [2.14, 2.07, 15.37], [5.01, -0.78, 16.21], [2.9, -2.19, 16.74], [2.88, 2.97, 17.72], [5.74, -2.44, 18.16], [3.6, -1.27, 19.13], [3.59, 1.27, 19.61], [1.45, 2.44, 20.58], [4.31, -2.95, 21.01], [4.32, 2.17, 21.99], [2.14, 0.74, 22.43], [5.06, -2.06, 23.41], [7.22, 1.9, 2.46], [4.29, 4.71, 3.43], [6.47, 6.14, 3.87], [6.46, 1.01, 4.86], [3.6, 6.4, 5.28], [5.75, 5.24, 6.25], [5.75, 2.7, 6.72], [7.9, 1.52, 7.67], [5.03, 6.91, 8.12], [5.03, 1.78, 9.06], [7.22, 3.22, 9.51], [4.23, 6.03, 10.55], [4.31, 3.5, 10.95], [6.48, 2.28, 11.71], [8.29, 3.83, 12.93], [5.55, 6.51, 12.93], [6.49, 2.28, 14.16], [4.31, 3.51, 14.91], [7.22, 3.22, 16.35], [5.03, 1.78, 16.8], [5.03, 6.91, 17.74], [7.9, 1.52, 18.19], [5.75, 2.7, 19.15], [5.75, 5.24, 19.61], [3.6, 6.4, 20.58], [6.46, 1.01, 21.0], [6.47, 6.14, 21.99], [4.29, 4.71, 22.43], [7.22, 1.9, 23.41], [9.37, 5.87, 2.45], [6.44, 8.68, 3.43], [8.63, 10.11, 3.87], [8.62, 4.98, 4.85], [5.76, 10.37, 5.28], [7.9, 9.2, 6.24], [7.91, 6.66, 6.71], [10.06, 5.49, 7.68], [7.2, 10.88, 8.1], [7.19, 5.75, 9.08], [9.37, 7.19, 9.53], [6.44, 9.99, 10.48], [6.46, 7.44, 10.94], [8.66, 6.24, 11.71], [10.52, 7.84, 12.93], [7.6, 10.51, 12.93], [8.67, 6.24, 14.16], [6.46, 7.45, 14.93], [6.45, 9.99, 15.38], [9.37, 7.19, 16.33], [7.19, 5.75, 16.78], [7.21, 10.88, 17.76], [10.06, 5.49, 18.19], [7.91, 6.66, 19.15], [7.9, 9.2, 19.62], [5.76, 10.37, 20.58], [8.62, 4.98, 21.01], [8.63, 10.11, 21.99], [6.44, 8.68, 22.43], [9.37, 5.87, 23.41], [3.94, -1.44, 12.93]], "top_of_the_easiest_route_A": [[5.83, -1.08, 0.0], [2.89, -0.89, 1.57], [2.89, -0.89, 24.29], [7.98, 2.88, 0.0], [5.04, 3.08, 1.57], [5.04, 3.08, 24.29], [10.14, 6.85, 0.0], [7.2, 7.05, 1.57], [7.2, 7.05, 24.29], [1.05, 0.14, 0.0], [3.85, -2.56, 0.0], [2.86, 1.69, 1.21], [5.04, 0.48, 1.99], [5.04, 0.48, 23.87], [2.86, 1.69, 24.65], [3.21, 4.11, 0.0], [6.0, 1.41, 0.0], [5.01, 5.66, 1.21], [7.2, 4.45, 1.99], [7.2, 4.45, 23.87], [5.01, 5.66, 24.65], [5.36, 8.08, 0.0], [8.16, 5.38, 0.0], [7.16, 9.62, 1.21], [9.35, 8.41, 1.99], [9.35, 8.41, 23.87], [7.16, 9.62, 24.65], [2.15, 3.32, 2.95], [4.31, -0.39, 4.34], [1.44, -0.13, 5.76], [5.74, 0.13, 7.15], [2.86, 0.38, 8.58], [5.09, -3.35, 9.97], [4.35, 0.86, 11.37], [1.33, 1.05, 12.99], [4.31, 0.86, 14.5], [5.04, -3.35, 15.87], [2.89, 0.38, 17.29], [5.75, 0.11, 18.7], [1.44, -0.14, 20.1], [4.31, -0.4, 21.53], [2.15, 3.31, 22.91], [4.3, 7.28, 2.95], [6.46, 3.58, 4.33], [3.59, 3.84, 5.76], [7.88, 4.12, 7.12], [5.04, 4.36, 8.57], [7.17, 0.64, 9.96], [6.46, 4.85, 11.33], [3.53, 5.02, 12.95], [6.46, 4.84, 14.49], [7.2, 0.64, 15.9], [5.03, 4.35, 17.27], [7.9, 4.08, 18.71], [3.6, 3.83, 20.1], [6.46, 3.56, 21.52], [4.3, 7.28, 22.91], [6.46, 11.25, 2.95], [8.62, 7.54, 4.33], [5.75, 7.82, 5.76], [10.06, 8.08, 7.15], [7.21, 8.35, 8.58], [9.24, 4.76, 9.82], [8.78, 8.64, 11.58], [5.67, 9.02, 12.98], [8.63, 8.79, 14.56], [9.36, 4.6, 15.94], [7.18, 8.31, 17.29], [10.06, 8.05, 18.71], [5.75, 7.79, 20.1], [8.62, 7.53, 21.53], [6.45, 11.24, 22.91], [5.06, -2.06, 2.45], [2.13, 0.75, 3.42], [4.32, 2.18, 3.87], [4.31, -2.94, 4.84], [1.45, 2.45, 5.25], [3.59, 1.27, 6.25], [3.6, -1.26, 6.7], [5.76, -2.44, 7.67], [2.88, 2.93, 8.11], [2.98, -2.21, 9.08], [5.07, -0.74, 9.52], [2.11, 1.9, 10.52], [4.31, -1.7, 11.67], [6.18, -0.17, 12.9], [3.35, 2.5, 12.89], [4.35, -1.7, 14.12], [2.16, -0.49, 14.97], [2.12, 2.03, 15.37], [5.06, -0.77, 16.35], [2.88, -2.19, 16.82], [2.88, 2.94, 17.77], [5.75, -2.46, 18.2], [3.6, -1.28, 19.17], [3.59, 1.26, 19.63], [1.45, 2.43, 20.6], [4.31, -2.96, 21.03], [4.32, 2.17, 22.0], [2.13, 0.74, 22.44], [5.07, -2.07, 23.42], [7.22, 1.91, 2.45], [4.29, 4.71, 3.42], [6.47, 6.15, 3.86], [6.46, 1.02, 4.84], [3.6, 6.41, 5.27], [5.73, 5.25, 6.23], [5.75, 2.7, 6.71], [7.9, 1.53, 7.68], [5.04, 6.94, 8.1], [5.02, 1.79, 9.07], [7.29, 3.2, 9.51], [4.3, 6.03, 10.48], [4.33, 3.46, 10.94], [6.54, 2.27, 11.68], [8.31, 3.78, 12.85], [5.53, 6.52, 12.88], [6.5, 2.25, 14.14], [4.32, 3.46, 14.9], [4.28, 6.01, 15.36], [7.21, 3.21, 16.35], [5.03, 1.77, 16.79], [5.04, 6.9, 17.77], [7.9, 1.51, 18.2], [5.75, 2.69, 19.16], [5.75, 5.22, 19.63], [3.6, 6.4, 20.6], [6.46, 1.01, 21.02], [6.47, 6.14, 22.0], [4.29, 4.7, 22.44], [7.22, 1.9, 23.42], [9.37, 5.88, 2.44], [6.44, 8.68, 3.42], [8.63, 10.11, 3.86], [8.61, 5.0, 4.83], [5.75, 10.38, 5.26], [7.9, 9.22, 6.24], [7.9, 6.7, 6.71], [10.06, 5.53, 7.6], [7.1, 10.9, 8.06], [7.11, 5.82, 9.04], [9.4, 7.21, 9.54], [6.48, 7.62, 10.94], [8.64, 6.16, 11.72], [10.56, 7.71, 13.18], [7.72, 10.46, 13.02], [8.66, 6.21, 14.16], [6.46, 7.44, 14.92], [6.44, 9.98, 15.39], [9.36, 7.15, 16.39], [7.18, 5.74, 16.79], [7.19, 10.87, 17.78], [10.06, 5.48, 18.22], [7.91, 6.65, 19.17], [7.9, 9.19, 19.64], [5.76, 10.36, 20.6], [8.62, 4.97, 21.02], [8.63, 10.1, 22.0], [6.44, 8.67, 22.44], [9.37, 5.87, 23.42], [1.18, -1.2, 10.58]]}, "run_times": ["search for forms and paths on the learned potential PET-MAD (161 atoms): 1,631 s on 16 vCPUs (Intel Xeon).", "r²SCAN relaxations of forms, paths and saddles in the DFT code, 8 runs (161 atoms): 23 to 121 s each on one H100.", "force constants on the learned potential PET-MAD, from which DFT's optimiser starts, 7 runs (161 atoms): 63 to 300 s each on 8 vCPUs (AMD EPYC, Intel Xeon).", "search for forms and paths on the learned potential PET-MAD, 9 runs (80 to 161 atoms): 4 to 248 s each on 8 vCPUs (AMD EPYC, Intel Xeon).", "r²SCAN single point, with a search for lower electronic states, in the DFT code, 9 runs (161 to 432 atoms): 27 to 51 s each on one H100.", "PBEsol stresses of the perfect crystal, for its lattice, in the DFT code (3 atoms): 22 s on 16 vCPUs (AMD EPYC).", "PBEsol single point, with a search for lower electronic states, in the DFT code, 5 runs (161 to 432 atoms): 17 to 29 s each on one H100.", "RPBE stresses of the perfect crystal, for its lattice, in the DFT code (3 atoms): 25 s on 16 vCPUs (AMD EPYC).", "RPBE single point, with a search for lower electronic states, in the DFT code, 6 runs (161 to 432 atoms): 17 to 31 s each on one H100.", "r²SCAN single point, with a search for lower electronic states, in the DFT code (162 atoms): 24 s on one H200.", "PBEsol single point, with a search for lower electronic states, in the DFT code (162 atoms): 15 s on one H200.", "r²SCAN relaxations of forms, paths and saddles in the DFT code, 3 runs (80 atoms): 264 to 309 s each on 8 vCPUs (AMD EPYC 9755).", "r²SCAN single point, with a search for lower electronic states, in the DFT code, 6 runs (80 to 81 atoms): 156 to 293 s each on 8 vCPUs (AMD EPYC, AMD EPYC 9755).", "PBEsol single point, with a search for lower electronic states, in the DFT code, 4 runs (80 to 81 atoms): 87 to 151 s each on 8 vCPUs (AMD EPYC, AMD EPYC 9755).", "RPBE single point, with a search for lower electronic states, in the DFT code, 4 runs (80 to 81 atoms): 119 to 135 s each on 8 vCPUs (AMD EPYC, AMD EPYC 9755).", "r²SCAN relaxation (80 atoms): 56 s on 8 vCPUs (AMD EPYC 9755).", "r²SCAN relaxation (431 atoms): 32 s on one H100."]}